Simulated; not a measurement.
{"material": "amorphous Al₀.₉Ti₀.₁O₁.₅₅ on GaN", "family": "amorphous insulators on GaN and silicon carbide", "design": {"channel": "GaN", "host": "Al", "guest": "Ti", "share": 0.1, "nitrogen": 0}, "what": "one periodic stack of amorphous Al₀.₉Ti₀.₁O₁.₅₅ and GaN(0001), with two interfaces", "formula": "Al44Ga120Ti5H18N120O85", "method": "Quenched from the melt with the learned potential PET-MAD, and partly relaxed in r²SCAN with the channel's inner planes held. The barriers use this stack's line-up, HSE06 edges for the channel, and dielectric-dependent PBE0 edges for the vibrating glass. The channel is two mirrored halves, whose backs are capped with hydrogen and face each other across a gap.", "check_against_measurements": {"summary": "Barriers for holes were compared with 18 photoemission values from three groups, mostly of simple oxides on GaN. A change of insulator within one group's values was 0.63 eV off, against 1.03 eV for predicting no change, but among the metal oxides alone it was hardly better than predicting no change. Barriers for electrons failed the same check (1.6 eV off, no better than no change), and oxynitrides, the interface's own dipole and the other properties are unchecked.", "properties": {"barrier for holes": {"bar": "missed, with an error in a change of 0.63 eV, where 0.5 was allowed and predicting no change gives 1.03", "least_change_taken_as_resolved": "0.65 eV"}}, "failed": {"barrier for electrons": "an error in a change of 1.63 eV, against a bar of 0.50 and 1.60 for predicting no change"}}, "known_limit": "Against 12 measured cases on GaN and SiC, ten of this method's conduction edges were within about 0.8 eV, as often high as low. MgO's was about 3 eV too low, and that of an oxide of Al and Ti 1.5 eV too high. So a change in the barrier for electrons between insulators was no better than predicting none.", "caveats": ["By our own rule, a cell is partly crystallised if its cations' strongest Bragg peak is over half a perfect crystal's. Glassy ones have 0.15 to 0.4 of it, and some lie between.", "The hybrid's gaps of these glasses can miss those of real films by about 2 eV either way. Silica's is 9.9 eV against a measured 8.9 (Afanas'ev and Stesmans, 2000), and MgO's barriers on GaN are 2.3 eV for holes and 0.1 for electrons, against a measured 1.2 and 2.8 (Supardan and colleagues, 2019)."], "why_null": "On GaN, this method put the conduction edge about 3 eV too low for MgO, and 1.5 eV too high for an oxide of Al and Ti, so it gives no barrier for electrons for insulators like those.", "against_photoemission": "This very pair wasn't compared. In the check's Al₂O₃ on GaN, the insulator's conduction edge over the channel's valence edge is 0.13 eV above the median of 3 series of measurements (whose values span 0.8 eV), and the barrier for holes is within 0.1 eV of the median of 2 series of measurements (whose values span 0.8 eV). This design may miss by another amount.", "quench_ps": 13.8, "partly_crystallised": false, "strongest_bragg_peak_of_the_cations": 0.284, "barriers_ev": {"electrons": null, "holes": 1.605}, "r2scan_gap_at_one_k_point_ev": 2.098, "largest_force_left_ev_angstrom": 0.043, "structure_from_learned_potential": {"lattice_angstrom": [[9.567, 5.524, 0.0], [-9.567, 5.524, 0.0], [0.0, 0.0, 45.283]], "sites_fractional": [["Ga", 0.9971, 0.4972, 0.6203], ["Ga", 0.1662, 0.8331, 0.6188], ["Ga", 0.9972, 0.9956, 0.6201], ["Ga", 0.1671, 0.3271, 0.6205], ["Ga", 0.3226, 0.6555, 0.6198], ["Ga", 0.3332, 0.1663, 0.6196], ["Ga", 0.4978, 0.5002, 0.6197], ["Ga", 0.657, 0.8265, 0.6173], ["Ga", 0.4927, 0.9975, 0.621], ["Ga", 0.6674, 0.3297, 0.618], ["Ga", 0.826, 0.6585, 0.6213], ["Ga", 0.834, 0.1629, 0.6182], ["N", 0.1605, 0.6629, 0.6055], ["N", 0.3306, 0.0006, 0.6046], ["N", 0.1642, 0.1604, 0.6052], ["N", 0.3309, 0.4946, 0.6048], ["N", 0.4882, 0.8283, 0.606], ["N", 0.501, 0.3335, 0.6061], ["N", 0.6637, 0.6636, 0.6047], ["N", 0.8291, 0.9939, 0.6057], ["N", 0.6646, 0.1597, 0.6053], ["N", 0.8329, 0.4959, 0.6051], ["N", 0.9944, 0.8273, 0.607], ["N", 0.0019, 0.3323, 0.6061], ["Ga", 0.1659, 0.666, 0.5624], ["Ga", 0.3333, 0.0004, 0.5621], ["Ga", 0.1666, 0.166, 0.5624], ["Ga", 0.3332, 0.4993, 0.5622], ["Ga", 0.4975, 0.8329, 0.5626], ["Ga", 0.4999, 0.3335, 0.5625], ["Ga", 0.6665, 0.6657, 0.5621], ["Ga", 0.8333, 0.9992, 0.5622], ["Ga", 0.666, 0.1651, 0.5622], ["Ga", 0.8339, 0.5, 0.5623], ["Ga", 0.999, 0.8323, 0.5631], ["Ga", 0.0012, 0.3341, 0.5626], ["N", 0.0, 0.5, 0.5481], ["N", 0.1667, 0.8333, 0.5481], ["N", 0.0, 0.0, 0.5481], ["N", 0.1667, 0.3333, 0.5481], ["N", 0.3333, 0.6667, 0.5481], ["N", 0.3333, 0.1667, 0.5481], ["N", 0.5, 0.5, 0.5481], ["N", 0.6667, 0.8333, 0.5481], ["N", 0.5, 0.0, 0.5481], ["N", 0.6667, 0.3333, 0.5481], ["N", 0.8333, 0.6667, 0.5481], ["N", 0.8333, 0.1667, 0.5481], ["Ga", 0.0, 0.5, 0.5049], ["Ga", 0.1667, 0.8333, 0.5049], ["Ga", 0.0, 0.0, 0.5049], ["Ga", 0.1667, 0.3333, 0.5049], ["Ga", 0.3333, 0.6667, 0.5049], ["Ga", 0.3333, 0.1667, 0.5049], ["Ga", 0.5, 0.5, 0.5049], ["Ga", 0.6667, 0.8333, 0.5049], ["Ga", 0.5, 0.0, 0.5049], ["Ga", 0.6667, 0.3333, 0.5049], ["Ga", 0.8333, 0.6667, 0.5049], ["Ga", 0.8333, 0.1667, 0.5049], ["N", 0.1667, 0.6667, 0.4908], ["N", 0.3333, 1.0, 0.4908], ["N", 0.1667, 0.1667, 0.4908], ["N", 0.3333, 0.5, 0.4908], ["N", 0.5, 0.8333, 0.4908], ["N", 0.5, 0.3333, 0.4908], ["N", 0.6667, 0.6667, 0.4908], ["N", 0.8333, 1.0, 0.4908], ["N", 0.6667, 0.1667, 0.4908], ["N", 0.8333, 0.5, 0.4908], ["N", 0.0, 0.8333, 0.4908], ["N", 1.0, 0.3333, 0.4908], ["Ga", 0.1667, 0.6667, 0.4475], ["Ga", 0.3333, 1.0, 0.4475], ["Ga", 0.1667, 0.1667, 0.4475], ["Ga", 0.3333, 0.5, 0.4475], ["Ga", 0.5, 0.8333, 0.4475], ["Ga", 0.5, 0.3333, 0.4475], ["Ga", 0.6667, 0.6667, 0.4475], ["Ga", 0.8333, 1.0, 0.4475], ["Ga", 0.6667, 0.1667, 0.4475], ["Ga", 0.8333, 0.5, 0.4475], ["Ga", 0.0, 0.8333, 0.4475], ["Ga", 1.0, 0.3333, 0.4475], ["N", 0.0, 0.5, 0.4334], ["N", 0.1667, 0.8333, 0.4334], ["N", 0.0, 0.0, 0.4334], ["N", 0.1667, 0.3333, 0.4334], ["N", 0.3333, 0.6667, 0.4334], ["N", 0.3333, 0.1667, 0.4334], ["N", 0.5, 0.5, 0.4334], ["N", 0.6667, 0.8333, 0.4334], ["N", 0.5, 0.0, 0.4334], ["N", 0.6667, 0.3333, 0.4334], ["N", 0.8333, 0.6667, 0.4334], ["N", 0.8333, 0.1667, 0.4334], ["Ga", 0.0, 0.5, 0.3902], ["Ga", 0.1667, 0.8333, 0.3902], ["Ga", 0.0, 0.0, 0.3902], ["Ga", 0.1667, 0.3333, 0.3902], ["Ga", 0.3333, 0.6667, 0.3902], ["Ga", 0.3333, 0.1667, 0.3902], ["Ga", 0.5, 0.5, 0.3902], ["Ga", 0.6667, 0.8333, 0.3902], ["Ga", 0.5, 0.0, 0.3902], ["Ga", 0.6667, 0.3333, 0.3902], ["Ga", 0.8333, 0.6667, 0.3902], ["Ga", 0.8333, 0.1667, 0.3902], ["N", 0.1667, 0.6667, 0.3761], ["N", 0.3333, 1.0, 0.3761], ["N", 0.1667, 0.1667, 0.3761], ["N", 0.3333, 0.5, 0.3761], ["N", 0.5, 0.8333, 0.3761], ["N", 0.5, 0.3333, 0.3761], ["N", 0.6667, 0.6667, 0.3761], ["N", 0.8333, 1.0, 0.3761], ["N", 0.6667, 0.1667, 0.3761], ["N", 0.8333, 0.5, 0.3761], ["N", 0.0, 0.8333, 0.3761], ["N", 1.0, 0.3333, 0.3761], ["H", 0.3333, 1.0, 0.3535], ["H", 0.1667, 0.1667, 0.3535], ["H", 0.3333, 0.5, 0.3535], ["H", 0.5, 0.8333, 0.3535], ["H", 0.6667, 0.6667, 0.3535], ["H", 0.6667, 0.1667, 0.3535], ["H", 0.8333, 0.5, 0.3535], ["H", 0.0, 0.8333, 0.3535], ["H", 1.0, 0.3333, 0.3535], ["Ga", 0.0033, 0.4977, 0.0013], ["Ga", 0.169, 0.8308, 0.9998], ["Ga", 0.011, 0.0022, 0.0012], ["Ga", 0.1792, 0.3389, 0.9986], ["Ga", 0.3333, 0.6671, 0.9984], ["Ga", 0.3435, 0.1733, 0.0005], ["Ga", 0.5104, 0.507, 0.0031], ["Ga", 0.6767, 0.8404, 0.9997], ["Ga", 0.4991, 0.0001, 0.9991], ["Ga", 0.6805, 0.3358, 0.9989], ["Ga", 0.839, 0.6678, 0.0035], ["Ga", 0.8438, 0.1694, 0.0004], ["N", 0.1687, 0.6669, 0.0148], ["N", 0.3336, 0.001, 0.0139], ["N", 0.1775, 0.1735, 0.0138], ["N", 0.3409, 0.5054, 0.0144], ["N", 0.5045, 0.8352, 0.0118], ["N", 0.5121, 0.3384, 0.0145], ["N", 0.6742, 0.6747, 0.0153], ["N", 0.8408, 0.0022, 0.0147], ["N", 0.6712, 0.1632, 0.0136], ["N", 0.8367, 0.5004, 0.0156], ["N", 0.0069, 0.8342, 0.0152], ["N", 0.0113, 0.3329, 0.0146], ["Ga", 0.1668, 0.6668, 0.0574], ["Ga", 0.333, 0.9999, 0.0572], ["Ga", 0.1684, 0.1685, 0.0571], ["Ga", 0.3333, 0.5007, 0.0573], ["Ga", 0.5003, 0.8334, 0.0564], ["Ga", 0.5021, 0.3337, 0.0574], ["Ga", 0.6676, 0.6683, 0.0581], ["Ga", 0.834, 0.0003, 0.0574], ["Ga", 0.6671, 0.166, 0.0568], ["Ga", 0.8332, 0.499, 0.058], ["Ga", 0.0017, 0.8338, 0.0579], ["Ga", 0.0018, 0.3331, 0.0574], ["N", 0.0, 0.5, 0.0715], ["N", 0.1667, 0.8333, 0.0715], ["N", 0.0, 0.0, 0.0715], ["N", 0.1667, 0.3333, 0.0715], ["N", 0.3333, 0.6667, 0.0715], ["N", 0.3333, 0.1667, 0.0715], ["N", 0.5, 0.5, 0.0715], ["N", 0.6667, 0.8333, 0.0715], ["N", 0.5, 0.0, 0.0715], ["N", 0.6667, 0.3333, 0.0715], ["N", 0.8333, 0.6667, 0.0715], ["N", 0.8333, 0.1667, 0.0715], ["Ga", 0.0, 0.5, 0.1147], ["Ga", 0.1667, 0.8333, 0.1147], ["Ga", 0.0, 0.0, 0.1147], ["Ga", 0.1667, 0.3333, 0.1147], ["Ga", 0.3333, 0.6667, 0.1147], ["Ga", 0.3333, 0.1667, 0.1147], ["Ga", 0.5, 0.5, 0.1147], ["Ga", 0.6667, 0.8333, 0.1147], ["Ga", 0.5, 0.0, 0.1147], ["Ga", 0.6667, 0.3333, 0.1147], ["Ga", 0.8333, 0.6667, 0.1147], ["Ga", 0.8333, 0.1667, 0.1147], ["N", 0.1667, 0.6667, 0.1288], ["N", 0.3333, 1.0, 0.1288], ["N", 0.1667, 0.1667, 0.1288], ["N", 0.3333, 0.5, 0.1288], ["N", 0.5, 0.8333, 0.1288], ["N", 0.5, 0.3333, 0.1288], ["N", 0.6667, 0.6667, 0.1288], ["N", 0.8333, 1.0, 0.1288], ["N", 0.6667, 0.1667, 0.1288], ["N", 0.8333, 0.5, 0.1288], ["N", 0.0, 0.8333, 0.1288], ["N", 1.0, 0.3333, 0.1288], ["Ga", 0.1667, 0.6667, 0.1721], ["Ga", 0.3333, 1.0, 0.1721], ["Ga", 0.1667, 0.1667, 0.1721], ["Ga", 0.3333, 0.5, 0.1721], ["Ga", 0.5, 0.8333, 0.1721], ["Ga", 0.5, 0.3333, 0.1721], ["Ga", 0.6667, 0.6667, 0.1721], ["Ga", 0.8333, 1.0, 0.1721], ["Ga", 0.6667, 0.1667, 0.1721], ["Ga", 0.8333, 0.5, 0.1721], ["Ga", 0.0, 0.8333, 0.1721], ["Ga", 1.0, 0.3333, 0.1721], ["N", 0.0, 0.5, 0.1862], ["N", 0.1667, 0.8333, 0.1862], ["N", 0.0, 0.0, 0.1862], ["N", 0.1667, 0.3333, 0.1862], ["N", 0.3333, 0.6667, 0.1862], ["N", 0.3333, 0.1667, 0.1862], ["N", 0.5, 0.5, 0.1862], ["N", 0.6667, 0.8333, 0.1862], ["N", 0.5, 0.0, 0.1862], ["N", 0.6667, 0.3333, 0.1862], ["N", 0.8333, 0.6667, 0.1862], ["N", 0.8333, 0.1667, 0.1862], ["Ga", 0.0, 0.5, 0.2294], ["Ga", 0.1667, 0.8333, 0.2294], ["Ga", 0.0, 0.0, 0.2294], ["Ga", 0.1667, 0.3333, 0.2294], ["Ga", 0.3333, 0.6667, 0.2294], ["Ga", 0.3333, 0.1667, 0.2294], ["Ga", 0.5, 0.5, 0.2294], ["Ga", 0.6667, 0.8333, 0.2294], ["Ga", 0.5, 0.0, 0.2294], ["Ga", 0.6667, 0.3333, 0.2294], ["Ga", 0.8333, 0.6667, 0.2294], ["Ga", 0.8333, 0.1667, 0.2294], ["N", 0.1667, 0.6667, 0.2436], ["N", 0.3333, 1.0, 0.2436], ["N", 0.1667, 0.1667, 0.2436], ["N", 0.3333, 0.5, 0.2436], ["N", 0.5, 0.8333, 0.2436], ["N", 0.5, 0.3333, 0.2436], ["N", 0.6667, 0.6667, 0.2436], ["N", 0.8333, 1.0, 0.2436], ["N", 0.6667, 0.1667, 0.2436], ["N", 0.8333, 0.5, 0.2436], ["N", 0.0, 0.8333, 0.2436], ["N", 1.0, 0.3333, 0.2436], ["H", 0.3333, 1.0, 0.2661], ["H", 0.1667, 0.1667, 0.2661], ["H", 0.3333, 0.5, 0.2661], ["H", 0.5, 0.8333, 0.2661], ["H", 0.6667, 0.6667, 0.2661], ["H", 0.6667, 0.1667, 0.2661], ["H", 0.8333, 0.5, 0.2661], ["H", 0.0, 0.8333, 0.2661], ["H", 1.0, 0.3333, 0.2661], ["O", 0.97, 0.452, 0.8638], ["Al", 0.4521, 0.3725, 0.7296], ["Ti", 0.581, 0.7895, 0.6939], ["O", 0.2975, 0.6635, 0.9594], ["O", 0.403, 0.6228, 0.7056], ["O", 0.2074, 0.1691, 0.8868], ["O", 0.9624, 0.4559, 0.9636], ["O", 0.2329, 0.5287, 0.8551], ["O", 0.8112, 0.6434, 0.7544], ["O", 0.0285, 0.359, 0.8083], ["O", 0.243, 0.3777, 0.9575], ["O", 0.2607, 0.5821, 0.6577], ["Al", 0.3988, 0.5978, 0.8411], ["O", 0.7852, 0.6122, 0.6594], ["Al", 0.1335, 0.5682, 0.6843], ["O", 0.7174, 0.5022, 0.8703], ["O", 0.5222, 0.0438, 0.8548], ["Al", 0.3625, 0.9227, 0.7944], ["O", 0.0695, 0.4253, 0.9176], ["Al", 0.5931, 0.9429, 0.8378], ["Al", 0.6048, 0.0683, 0.8908], ["O", 0.2117, 0.7213, 0.7068], ["O", 0.455, 0.3572, 0.9103], ["Al", 0.5669, 0.4957, 0.8868], ["O", 0.691, 0.6425, 0.9084], ["Al", 0.6877, 0.6771, 0.946], ["O", 0.4462, 0.0056, 0.959], ["Al", 0.89, 0.3166, 0.9385], ["Al", 0.6133, 0.0538, 0.7149], ["Al", 0.4287, 0.3747, 0.8286], ["O", 0.9246, 0.2327, 0.7623], ["Al", 0.8416, 0.5205, 0.7697], ["Al", 0.521, 0.1827, 0.9452], ["O", 0.3125, 0.9144, 0.7572], ["O", 0.7251, 0.2891, 0.8355], ["Al", 0.7985, 0.269, 0.7477], ["Ti", 0.053, 0.8188, 0.8323], ["O", 0.0397, 0.141, 0.7077], ["O", 0.5536, 0.3674, 0.8078], ["O", 0.224, 0.7102, 0.9023], ["O", 0.5147, 0.5217, 0.7526], ["Al", 0.8268, 0.314, 0.6745], ["O", 0.4863, 0.5117, 0.661], ["O", 0.6157, 0.8033, 0.6567], ["O", 0.7304, 0.9802, 0.7018], ["O", 0.0133, 0.2166, 0.8578], ["O", 0.4059, 0.5291, 0.8069], ["O", 0.7704, 0.8656, 0.7654], ["Al", 0.1402, 0.3034, 0.7235], ["O", 0.4834, 0.7653, 0.8568], ["O", 0.1248, 0.4346, 0.7069], ["O", 0.0007, 0.0906, 0.8005], ["Al", 0.077, 0.9898, 0.8984], ["O", 0.0581, 0.9656, 0.857], ["O", 0.2509, 0.5863, 0.7614], ["Al", 0.3772, 0.1827, 0.8917], ["Al", 0.901, 0.1741, 0.7994], ["O", 0.4721, 0.5016, 0.857], ["O", 0.1967, 0.309, 0.6599], ["Al", 0.8519, 0.6547, 0.8909], ["O", 0.482, 0.109, 0.7106], ["O", 0.7122, 0.0058, 0.8701], ["O", 0.9668, 0.8172, 0.9117], ["Al", 0.4066, 0.5802, 0.7704], ["O", 0.4411, 0.2446, 0.8558], ["Al", 0.0578, 0.5542, 0.8955], ["O", 0.3032, 0.3332, 0.7084], ["Al", 0.541, 0.1909, 0.8348], ["O", 0.7927, 0.2009, 0.9069], ["O", 0.0056, 0.0237, 0.6608], ["O", 0.5356, 0.5303, 0.9616], ["O", 0.4692, 0.8755, 0.709], ["O", 0.7197, 0.847, 0.9576], ["O", 0.8697, 0.1609, 0.9594], ["Al", 0.1806, 0.1454, 0.6808], ["O", 0.2171, 0.0151, 0.7051], ["O", 0.9733, 0.4781, 0.6633], ["Ti", 0.8297, 0.4704, 0.8422], ["Al", 0.1712, 0.1901, 0.7839], ["Al", 0.3956, 0.3764, 0.9447], ["Al", 0.3204, 0.4739, 0.6789], ["Al", 0.5105, 0.2177, 0.6796], ["O", 0.9522, 0.464, 0.7541], ["O", 0.3465, 0.1792, 0.6612], ["O", 0.9424, 0.8183, 0.8049], ["O", 0.6547, 0.0696, 0.7532], ["O", 0.2215, 0.8587, 0.8193], ["O", 0.4675, 0.1072, 0.8005], ["Al", 0.2389, 0.5173, 0.9358], ["Al", 0.9446, 0.9306, 0.7787], ["O", 0.9669, 0.6839, 0.8607], ["O", 0.4732, 0.0204, 0.6608], ["O", 0.7683, 0.2416, 0.7094], ["O", 0.1866, 0.3298, 0.762], ["O", 0.1961, 0.8372, 0.6587], ["Al", 0.3447, 0.7194, 0.7307], ["Al", 0.6435, 0.5541, 0.6816], ["O", 0.1493, 0.8067, 0.9578], ["O", 0.2538, 0.9917, 0.9098], ["O", 0.3831, 0.583, 0.9112], ["O", 0.5219, 0.1617, 0.907], ["Al", 0.3957, 0.7271, 0.8921], ["Al", 0.5322, 0.2578, 0.7785], ["Al", 0.8817, 0.0124, 0.9455], ["O", 0.018, 0.0038, 0.9617], ["O", 0.8901, 0.5499, 0.8074], ["Al", 0.0726, 0.3948, 0.8456], ["O", 0.6844, 0.2955, 0.9592], ["O", 0.4884, 0.8713, 0.8033], ["O", 0.3897, 0.2244, 0.7545], ["Al", 0.8957, 0.0706, 0.6829], ["O", 0.8328, 0.6699, 0.9624], ["O", 0.5132, 0.7565, 0.7555], ["Al", 0.2699, 0.0363, 0.7427], ["Al", 0.8743, 0.125, 0.8845], ["Ti", 0.314, 0.9161, 0.6883], ["O", 0.9386, 0.0422, 0.9082], ["Ti", 0.3093, 0.8797, 0.9284], ["Al", 0.1309, 0.1487, 0.8505], ["O", 0.6725, 0.3018, 0.6589], ["O", 0.7363, 0.0328, 0.8091], ["O", 0.6975, 0.3396, 0.7632], ["O", 0.4748, 0.8989, 0.9087], ["O", 0.1266, 0.0321, 0.7639], ["Al", 0.9833, 0.717, 0.9408], ["Al", 0.0789, 0.4271, 0.7696], ["Al", 0.6878, 0.6896, 0.747], ["O", 0.5686, 0.3887, 0.7012], ["O", 0.8576, 0.1808, 0.6596], ["Al", 0.6343, 0.9243, 0.7752], ["O", 0.9306, 0.578, 0.9148], ["O", 0.3921, 0.2238, 0.9601], ["O", 0.2483, 0.2428, 0.8203], ["O", 0.6737, 0.6929, 0.7076]]}, "structure_after_r2scan": {"lattice_angstrom": [[9.567, 5.524, 0.0], [-9.567, 5.524, 0.0], [0.0, 0.0, 45.283]], "sites_fractional": [["Ga", 0.9948, 0.4967, 0.6197], ["Ga", 0.1625, 0.8354, 0.6191], ["Ga", 0.9947, 0.9954, 0.6204], ["Ga", 0.1652, 0.3267, 0.6202], ["Ga", 0.3212, 0.6559, 0.6196], ["Ga", 0.3316, 0.166, 0.6194], ["Ga", 0.4959, 0.5007, 0.6195], ["Ga", 0.6561, 0.8259, 0.6173], ["Ga", 0.4879, 0.9886, 0.6196], ["Ga", 0.6631, 0.3281, 0.6175], ["Ga", 0.8237, 0.6584, 0.6213], ["Ga", 0.8314, 0.1629, 0.618], ["N", 0.159, 0.6653, 0.606], ["N", 0.3296, 0.0005, 0.6045], ["N", 0.1625, 0.1596, 0.6052], ["N", 0.3286, 0.4943, 0.6046], ["N", 0.4878, 0.8237, 0.6047], ["N", 0.4985, 0.3338, 0.6058], ["N", 0.662, 0.663, 0.6046], ["N", 0.8274, 0.9945, 0.6057], ["N", 0.6603, 0.1571, 0.6055], ["N", 0.8298, 0.495, 0.6051], ["N", 0.9905, 0.8272, 0.6065], ["N", 0.9999, 0.332, 0.6058], ["Ga", 0.1658, 0.6667, 0.5626], ["Ga", 0.3331, 0.0004, 0.5621], ["Ga", 0.1663, 0.1658, 0.5625], ["Ga", 0.333, 0.4994, 0.5622], ["Ga", 0.4979, 0.832, 0.5621], ["Ga", 0.4995, 0.3338, 0.5624], ["Ga", 0.6664, 0.6657, 0.5621], ["Ga", 0.8331, 0.9992, 0.5623], ["Ga", 0.6654, 0.1647, 0.5623], ["Ga", 0.8335, 0.5002, 0.5623], ["Ga", 0.9982, 0.8324, 0.5631], ["Ga", 0.0011, 0.334, 0.5625], ["N", 0.0, 0.5, 0.5481], ["N", 0.1667, 0.8333, 0.5481], ["N", 0.0, 0.0, 0.5481], ["N", 0.1667, 0.3333, 0.5481], ["N", 0.3333, 0.6667, 0.5481], ["N", 0.3333, 0.1667, 0.5481], ["N", 0.5, 0.5, 0.5481], ["N", 0.6667, 0.8333, 0.5481], ["N", 0.5, 0.0, 0.5481], ["N", 0.6667, 0.3333, 0.5481], ["N", 0.8333, 0.6667, 0.5481], ["N", 0.8333, 0.1667, 0.5481], ["Ga", 0.0, 0.5, 0.5049], ["Ga", 0.1667, 0.8333, 0.5049], ["Ga", 0.0, 0.0, 0.5049], ["Ga", 0.1667, 0.3333, 0.5049], ["Ga", 0.3333, 0.6667, 0.5049], ["Ga", 0.3333, 0.1667, 0.5049], ["Ga", 0.5, 0.5, 0.5049], ["Ga", 0.6667, 0.8333, 0.5049], ["Ga", 0.5, 0.0, 0.5049], ["Ga", 0.6667, 0.3333, 0.5049], ["Ga", 0.8333, 0.6667, 0.5049], ["Ga", 0.8333, 0.1667, 0.5049], ["N", 0.1667, 0.6667, 0.4908], ["N", 0.3333, 1.0, 0.4908], ["N", 0.1667, 0.1667, 0.4908], ["N", 0.3333, 0.5, 0.4908], ["N", 0.5, 0.8333, 0.4908], ["N", 0.5, 0.3333, 0.4908], ["N", 0.6667, 0.6667, 0.4908], ["N", 0.8333, 1.0, 0.4908], ["N", 0.6667, 0.1667, 0.4908], ["N", 0.8333, 0.5, 0.4908], ["N", 0.0, 0.8333, 0.4908], ["N", 1.0, 0.3333, 0.4908], ["Ga", 0.1667, 0.6667, 0.4475], ["Ga", 0.3333, 1.0, 0.4475], ["Ga", 0.1667, 0.1667, 0.4475], ["Ga", 0.3333, 0.5, 0.4475], ["Ga", 0.5, 0.8333, 0.4475], ["Ga", 0.5, 0.3333, 0.4475], ["Ga", 0.6667, 0.6667, 0.4475], ["Ga", 0.8333, 1.0, 0.4475], ["Ga", 0.6667, 0.1667, 0.4475], ["Ga", 0.8333, 0.5, 0.4475], ["Ga", 0.0, 0.8333, 0.4475], ["Ga", 1.0, 0.3333, 0.4475], ["N", 0.0, 0.5, 0.4334], ["N", 0.1667, 0.8333, 0.4334], ["N", 0.0, 0.0, 0.4334], ["N", 0.1667, 0.3333, 0.4334], ["N", 0.3333, 0.6667, 0.4334], ["N", 0.3333, 0.1667, 0.4334], ["N", 0.5, 0.5, 0.4334], ["N", 0.6667, 0.8333, 0.4334], ["N", 0.5, 0.0, 0.4334], ["N", 0.6667, 0.3333, 0.4334], ["N", 0.8333, 0.6667, 0.4334], ["N", 0.8333, 0.1667, 0.4334], ["Ga", 0.0, 0.5, 0.3902], ["Ga", 0.1667, 0.8333, 0.3902], ["Ga", 0.0, 0.0, 0.3902], ["Ga", 0.1667, 0.3333, 0.3902], ["Ga", 0.3333, 0.6667, 0.3902], ["Ga", 0.3333, 0.1667, 0.3902], ["Ga", 0.5, 0.5, 0.3902], ["Ga", 0.6667, 0.8333, 0.3902], ["Ga", 0.5, 0.0, 0.3902], ["Ga", 0.6667, 0.3333, 0.3902], ["Ga", 0.8333, 0.6667, 0.3902], ["Ga", 0.8333, 0.1667, 0.3902], ["N", 0.1667, 0.6667, 0.3761], ["N", 0.3333, 1.0, 0.3761], ["N", 0.1667, 0.1667, 0.3761], ["N", 0.3333, 0.5, 0.3761], ["N", 0.5, 0.8333, 0.3761], ["N", 0.5, 0.3333, 0.3761], ["N", 0.6667, 0.6667, 0.3761], ["N", 0.8333, 1.0, 0.3761], ["N", 0.6667, 0.1667, 0.3761], ["N", 0.8333, 0.5, 0.3761], ["N", 0.0, 0.8333, 0.3761], ["N", 1.0, 0.3333, 0.3761], ["H", 0.3333, 1.0, 0.3535], ["H", 0.1667, 0.1667, 0.3535], ["H", 0.3333, 0.5, 0.3535], ["H", 0.5, 0.8333, 0.3535], ["H", 0.6667, 0.6667, 0.3535], ["H", 0.6667, 0.1667, 0.3535], ["H", 0.8333, 0.5, 0.3535], ["H", 0.0, 0.8333, 0.3535], ["H", 1.0, 0.3333, 0.3535], ["Ga", 0.0034, 0.5016, 0.001], ["Ga", 0.1681, 0.8331, 0.9995], ["Ga", 0.0101, 0.0052, 0.0005], ["Ga", 0.1781, 0.3415, 0.9984], ["Ga", 0.3315, 0.6683, 0.9984], ["Ga", 0.3429, 0.1759, 0.0005], ["Ga", 0.5099, 0.5097, 0.0032], ["Ga", 0.6755, 0.8437, 0.0], ["Ga", 0.4977, 0.0023, 0.9988], ["Ga", 0.6809, 0.3386, 0.9989], ["Ga", 0.8377, 0.6705, 0.0033], ["Ga", 0.8424, 0.1718, 0.0007], ["N", 0.1681, 0.67, 0.0149], ["N", 0.3329, 0.0033, 0.0138], ["N", 0.1769, 0.1756, 0.0136], ["N", 0.3402, 0.5068, 0.0145], ["N", 0.5031, 0.8375, 0.0118], ["N", 0.5126, 0.341, 0.0144], ["N", 0.6736, 0.6777, 0.0153], ["N", 0.8407, 0.0051, 0.0147], ["N", 0.6698, 0.1656, 0.0135], ["N", 0.836, 0.5034, 0.0155], ["N", 0.0063, 0.8374, 0.0148], ["N", 0.0106, 0.336, 0.0143], ["Ga", 0.1666, 0.6671, 0.0573], ["Ga", 0.3327, 0.0, 0.0571], ["Ga", 0.1682, 0.1687, 0.057], ["Ga", 0.333, 0.5008, 0.0573], ["Ga", 0.5, 0.8337, 0.0563], ["Ga", 0.5023, 0.3341, 0.0574], ["Ga", 0.6676, 0.6686, 0.0582], ["Ga", 0.8342, 0.0007, 0.0574], ["Ga", 0.6668, 0.1663, 0.0569], ["Ga", 0.8331, 0.4995, 0.0579], ["Ga", 0.0017, 0.8343, 0.0576], ["Ga", 0.002, 0.3337, 0.0572], ["N", 0.0, 0.5, 0.0715], ["N", 0.1667, 0.8333, 0.0715], ["N", 0.0, 0.0, 0.0715], ["N", 0.1667, 0.3333, 0.0715], ["N", 0.3333, 0.6667, 0.0715], ["N", 0.3333, 0.1667, 0.0715], ["N", 0.5, 0.5, 0.0715], ["N", 0.6667, 0.8333, 0.0715], ["N", 0.5, 0.0, 0.0715], ["N", 0.6667, 0.3333, 0.0715], ["N", 0.8333, 0.6667, 0.0715], ["N", 0.8333, 0.1667, 0.0715], ["Ga", 0.0, 0.5, 0.1147], ["Ga", 0.1667, 0.8333, 0.1147], ["Ga", 0.0, 0.0, 0.1147], ["Ga", 0.1667, 0.3333, 0.1147], ["Ga", 0.3333, 0.6667, 0.1147], ["Ga", 0.3333, 0.1667, 0.1147], ["Ga", 0.5, 0.5, 0.1147], ["Ga", 0.6667, 0.8333, 0.1147], ["Ga", 0.5, 0.0, 0.1147], ["Ga", 0.6667, 0.3333, 0.1147], ["Ga", 0.8333, 0.6667, 0.1147], ["Ga", 0.8333, 0.1667, 0.1147], ["N", 0.1667, 0.6667, 0.1288], ["N", 0.3333, 1.0, 0.1288], ["N", 0.1667, 0.1667, 0.1288], ["N", 0.3333, 0.5, 0.1288], ["N", 0.5, 0.8333, 0.1288], ["N", 0.5, 0.3333, 0.1288], ["N", 0.6667, 0.6667, 0.1288], ["N", 0.8333, 1.0, 0.1288], ["N", 0.6667, 0.1667, 0.1288], ["N", 0.8333, 0.5, 0.1288], ["N", 0.0, 0.8333, 0.1288], ["N", 1.0, 0.3333, 0.1288], ["Ga", 0.1667, 0.6667, 0.1721], ["Ga", 0.3333, 1.0, 0.1721], ["Ga", 0.1667, 0.1667, 0.1721], ["Ga", 0.3333, 0.5, 0.1721], ["Ga", 0.5, 0.8333, 0.1721], ["Ga", 0.5, 0.3333, 0.1721], ["Ga", 0.6667, 0.6667, 0.1721], ["Ga", 0.8333, 1.0, 0.1721], ["Ga", 0.6667, 0.1667, 0.1721], ["Ga", 0.8333, 0.5, 0.1721], ["Ga", 0.0, 0.8333, 0.1721], ["Ga", 1.0, 0.3333, 0.1721], ["N", 0.0, 0.5, 0.1862], ["N", 0.1667, 0.8333, 0.1862], ["N", 0.0, 0.0, 0.1862], ["N", 0.1667, 0.3333, 0.1862], ["N", 0.3333, 0.6667, 0.1862], ["N", 0.3333, 0.1667, 0.1862], ["N", 0.5, 0.5, 0.1862], ["N", 0.6667, 0.8333, 0.1862], ["N", 0.5, 0.0, 0.1862], ["N", 0.6667, 0.3333, 0.1862], ["N", 0.8333, 0.6667, 0.1862], ["N", 0.8333, 0.1667, 0.1862], ["Ga", 0.0, 0.5, 0.2294], ["Ga", 0.1667, 0.8333, 0.2294], ["Ga", 0.0, 0.0, 0.2294], ["Ga", 0.1667, 0.3333, 0.2294], ["Ga", 0.3333, 0.6667, 0.2294], ["Ga", 0.3333, 0.1667, 0.2294], ["Ga", 0.5, 0.5, 0.2294], ["Ga", 0.6667, 0.8333, 0.2294], ["Ga", 0.5, 0.0, 0.2294], ["Ga", 0.6667, 0.3333, 0.2294], ["Ga", 0.8333, 0.6667, 0.2294], ["Ga", 0.8333, 0.1667, 0.2294], ["N", 0.1667, 0.6667, 0.2436], ["N", 0.3333, 1.0, 0.2436], ["N", 0.1667, 0.1667, 0.2436], ["N", 0.3333, 0.5, 0.2436], ["N", 0.5, 0.8333, 0.2436], ["N", 0.5, 0.3333, 0.2436], ["N", 0.6667, 0.6667, 0.2436], ["N", 0.8333, 1.0, 0.2436], ["N", 0.6667, 0.1667, 0.2436], ["N", 0.8333, 0.5, 0.2436], ["N", 0.0, 0.8333, 0.2436], ["N", 1.0, 0.3333, 0.2436], ["H", 0.3333, 1.0, 0.2661], ["H", 0.1667, 0.1667, 0.2661], ["H", 0.3333, 0.5, 0.2661], ["H", 0.5, 0.8333, 0.2661], ["H", 0.6667, 0.6667, 0.2661], ["H", 0.6667, 0.1667, 0.2661], ["H", 0.8333, 0.5, 0.2661], ["H", 0.0, 0.8333, 0.2661], ["H", 1.0, 0.3333, 0.2661], ["O", 0.9645, 0.4669, 0.8642], ["Al", 0.4448, 0.3802, 0.7301], ["Ti", 0.574, 0.7968, 0.694], ["O", 0.2894, 0.661, 0.9599], ["O", 0.3951, 0.6271, 0.7044], ["O", 0.201, 0.1834, 0.8887], ["O", 0.957, 0.4635, 0.9635], ["O", 0.2278, 0.542, 0.8555], ["O", 0.7917, 0.6512, 0.7557], ["O", 0.0235, 0.3741, 0.8088], ["O", 0.2385, 0.3794, 0.9572], ["O", 0.2501, 0.5756, 0.6567], ["Al", 0.3926, 0.6077, 0.8412], ["O", 0.7797, 0.6167, 0.6595], ["Al", 0.1232, 0.5649, 0.683], ["O", 0.7084, 0.5115, 0.8707], ["O", 0.512, 0.052, 0.8546], ["Al", 0.355, 0.9329, 0.7943], ["O", 0.0623, 0.4314, 0.9177], ["Al", 0.5842, 0.9529, 0.8376], ["Al", 0.5963, 0.0765, 0.8903], ["O", 0.2037, 0.7249, 0.7029], ["O", 0.4511, 0.3674, 0.9105], ["Al", 0.5604, 0.5084, 0.8873], ["O", 0.6854, 0.655, 0.9086], ["Al", 0.6827, 0.6845, 0.9462], ["O", 0.4455, 0.0118, 0.9588], ["Al", 0.8706, 0.3194, 0.9399], ["Al", 0.6089, 0.0576, 0.7155], ["Al", 0.4218, 0.3851, 0.8293], ["O", 0.919, 0.2475, 0.7632], ["Al", 0.8308, 0.5322, 0.7696], ["Al", 0.5191, 0.1878, 0.9452], ["O", 0.2977, 0.9257, 0.7578], ["O", 0.7166, 0.2986, 0.8362], ["Al", 0.792, 0.2802, 0.748], ["Ti", 0.052, 0.838, 0.8334], ["O", 0.033, 0.1487, 0.7076], ["O", 0.5424, 0.3737, 0.8078], ["O", 0.2153, 0.7205, 0.9024], ["O", 0.5006, 0.5223, 0.7528], ["Al", 0.8192, 0.3149, 0.6745], ["O", 0.4829, 0.5142, 0.6608], ["O", 0.6181, 0.8033, 0.6569], ["O", 0.7223, 0.9884, 0.7007], ["O", 0.0059, 0.2311, 0.8588], ["O", 0.3946, 0.5338, 0.8074], ["O", 0.7801, 0.8948, 0.7646], ["Al", 0.1335, 0.3093, 0.724], ["O", 0.4764, 0.7758, 0.8566], ["O", 0.1157, 0.4393, 0.7075], ["O", 0.9923, 0.1057, 0.8023], ["Al", 0.0697, 0.0024, 0.8994], ["O", 0.0548, 0.9829, 0.8578], ["O", 0.2505, 0.6007, 0.7603], ["Al", 0.3701, 0.1931, 0.8922], ["Al", 0.8921, 0.1884, 0.8004], ["O", 0.4671, 0.5132, 0.8573], ["O", 0.1955, 0.3091, 0.6596], ["Al", 0.8449, 0.6657, 0.8907], ["O", 0.484, 0.1065, 0.703], ["O", 0.7048, 0.0173, 0.8699], ["O", 0.9614, 0.8282, 0.9117], ["Al", 0.4015, 0.5869, 0.7711], ["O", 0.4304, 0.2519, 0.8561], ["Al", 0.0494, 0.5604, 0.8968], ["O", 0.2968, 0.34, 0.7084], ["Al", 0.5324, 0.2006, 0.8351], ["O", 0.7813, 0.2094, 0.9073], ["O", 0.9995, 0.0279, 0.6608], ["O", 0.5324, 0.5359, 0.9617], ["O", 0.4671, 0.8753, 0.7143], ["O", 0.7149, 0.8536, 0.9578], ["O", 0.8602, 0.1648, 0.9596], ["Al", 0.1747, 0.147, 0.6814], ["O", 0.2148, 0.0332, 0.7058], ["O", 0.9644, 0.4776, 0.6622], ["Ti", 0.8212, 0.481, 0.8426], ["Al", 0.1601, 0.2075, 0.7862], ["Al", 0.3928, 0.3816, 0.9452], ["Al", 0.3167, 0.4751, 0.6783], ["Al", 0.5113, 0.2453, 0.6808], ["O", 0.9468, 0.4802, 0.7543], ["O", 0.3486, 0.1802, 0.6608], ["O", 0.947, 0.8343, 0.8044], ["O", 0.65, 0.081, 0.7535], ["O", 0.2179, 0.8701, 0.8203], ["O", 0.4616, 0.1169, 0.8006], ["Al", 0.2315, 0.5186, 0.9356], ["Al", 0.9436, 0.9498, 0.7799], ["O", 0.9548, 0.6968, 0.8598], ["O", 0.4368, 0.9411, 0.6583], ["O", 0.765, 0.251, 0.7098], ["O", 0.18, 0.3429, 0.7624], ["O", 0.1686, 0.8613, 0.659], ["Al", 0.3247, 0.7136, 0.7278], ["Al", 0.6419, 0.5703, 0.6823], ["O", 0.1456, 0.8143, 0.9574], ["O", 0.2467, 0.0014, 0.9094], ["O", 0.3746, 0.5907, 0.9107], ["O", 0.513, 0.1684, 0.9071], ["Al", 0.385, 0.7335, 0.8916], ["Al", 0.5259, 0.2664, 0.7786], ["Al", 0.8744, 0.0192, 0.9456], ["O", 0.0131, 0.0116, 0.9609], ["O", 0.8742, 0.5544, 0.8074], ["Al", 0.0665, 0.4092, 0.8462], ["O", 0.6859, 0.2986, 0.9585], ["O", 0.4811, 0.8812, 0.8024], ["O", 0.3919, 0.2288, 0.7522], ["Al", 0.8903, 0.0749, 0.683], ["O", 0.8287, 0.6784, 0.9623], ["O", 0.5343, 0.757, 0.7594], ["Al", 0.2548, 0.0453, 0.7437], ["Al", 0.8652, 0.1363, 0.885], ["Ti", 0.3049, 0.9205, 0.6856], ["O", 0.9286, 0.0506, 0.9081], ["Ti", 0.304, 0.8903, 0.9278], ["Al", 0.1256, 0.1659, 0.8525], ["O", 0.6628, 0.2983, 0.6584], ["O", 0.7284, 0.0451, 0.8096], ["O", 0.6904, 0.3502, 0.7628], ["O", 0.4658, 0.9061, 0.9079], ["O", 0.1224, 0.0554, 0.765], ["Al", 0.9791, 0.7287, 0.9405], ["Al", 0.071, 0.4402, 0.7698], ["Al", 0.6741, 0.7078, 0.7492], ["O", 0.5663, 0.4031, 0.702], ["O", 0.8522, 0.1842, 0.6593], ["Al", 0.634, 0.9365, 0.7759], ["O", 0.9235, 0.5891, 0.9147], ["O", 0.3924, 0.2301, 0.9602], ["O", 0.2396, 0.2574, 0.822], ["O", 0.666, 0.7037, 0.7085]]}, "definitions": "The barrier for holes is the channel's valence edge less the insulator's, and that for electrons is the insulator's conduction edge less the channel's. By our own rule, the glass's valence edge passes over one filled level for every 20 anions, which in oxides usually puts it 0.2 to 0.7 eV under the highest, and with nitrogen can put it further. Its conduction edge passes over up to as many empty levels that are spread over fewer than ten atoms.", "run_times": ["r²SCAN and HSE06 on the channel's crystal (4 atoms): 11 s on 16 vCPUs (Intel Xeon).", "melt, quench and vibrations of the glass with PET-MAD, 6 runs (125 atoms): 1,057 to 2,979 s each on 4 vCPUs (AMD EPYC, Intel Xeon).", "r²SCAN relaxation of the glass in the DFT code, 6 runs (125 atoms): 115 to 722 s each on 16 vCPUs (AMD EPYC, Intel Xeon).", "levels of the glass in the DFT code, once with HSE06 and twice with dielectric-dependent PBE0, 6 runs (125 atoms): 191 to 329 s each on 16 vCPUs (AMD EPYC).", "melt and quench of the insulator on the channel with PET-MAD, 10 runs (302 atoms): 1,320 to 2,757 s each on 16 vCPUs (AMD EPYC).", "r²SCAN relaxation of the stack in the DFT code, 10 runs (392 atoms): 227 to 658 s each on 16 vCPUs (AMD EPYC, Intel Xeon)."]}